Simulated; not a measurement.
{"material": "monolayer BiOBr on TiN(100)", "family": "contacts to monolayer semiconductors", "design": {"channel": "BiOBr", "contact": "TiN", "face": null}, "system": "monolayer BiOBr on TiN(100)", "channel": "BiOBr", "contact": "TiN", "contact_structure": "rock salt", "contact_face": "(100)", "method": "One unstrained sheet on a slab of the contact, relaxed in r²SCAN+rVV10 by our DFT code, with 0.1 eV of Gaussian smearing, from a structure that the learned potential PET-MAD had chosen and relaxed. The Fermi level and the electrostatic potential are from r²SCAN+rVV10 single points in our DFT code. The work of separation is from r²SCAN+rVV10 single points on the whole and its two parts, in our DFT code. The free sheet's HSE06 band edges, from our DFT code, with spin–orbit shifts from HSE06 runs with and without the coupling in our DFT code, are placed by the electrostatic potential at the sheet's innermost atoms. The values are the cells' weighted mean. The check against measurements used spin–orbit shifts from r²SCAN+rVV10 in VASP, and wasn't repeated with the shifts that are used here.", "check_against_measurements": {"summary": "Against published spectra of 18 monolayers on clean conductors (such as those of Bruix et al.), hole barriers were 0.20 eV off (root mean square, and 0.64 at worst), and the change from one channel to another 0.13 eV off, while three monolayer transistors' electron barriers (Xing et al. and Liu et al.) were 0.16 to 0.63 eV under the calculated ones. The change from one contact to another is much less sure: in those spectra it was 0.23 eV off, no better than predicting no change (0.20), and in devices, mostly of thicker flakes that were calculated as one sheet, it was 0.34 eV off against 0.42, a gain that rests on one laboratory's series, with only 5 of 14 large calculated changes measured at half their size or more. One more measured contact gave no result, as its relaxation didn't settle. A later comparison, with one spectrum each of MoSSe, WSSe, PtTe₂, phosphorene, arsenene and PbI₂ (such as that of Sakano et al.), was worse: their hole barriers were 0.38 eV off (0.73 for phosphorene), and a change of channel 0.41 eV, against 0.73 for predicting none. Beyond those, only the dichalcogenides of Mo and W, PtSe₂, InSe and GaSe were compared. The other properties, the metallic compounds and most of the other contacts weren't.", "properties": {"electron barrier": {"bar": "missed, with an error of 0.23 eV in a change of contact in spectra, against 0.20 for predicting no change, though it met the bar in devices and, over all the spectra, for a change of channel", "least_change_taken_as_resolved": "0.45 eV"}, "hole barrier": {"bar": "missed, with an error of 0.23 eV in a change of contact in spectra, against 0.20 for predicting no change, though it met the bar in devices and, over all the spectra, for a change of channel", "least_change_taken_as_resolved": "0.45 eV"}}, "failed": {"a barrier's change between two contacts, against spectra": "an error in a change of 0.23 eV, against a bar of 0.40 and 0.20 for predicting no change, though it beat that against devices"}}, "limits": "This is an ideal, clean and static contact to an undoped sheet, unlike a metal that is evaporated straight onto one. The free sheet's edges are moved rigidly, which leaves out the contact's screening of the gap and the mixing of their states. Barriers read from transistors can be far lower. Only pure Fe, Co and Ni have spin, and no charge density wave is looked for, though a contact's free top layer can relax into one. The sheet can shift one thin slab's work function by up to about 0.3 eV.", "caution": "Some of these results are doubtful; see the notes after them.", "definitions": "The electron barrier is the sheet's conduction edge less the Fermi level, and the hole barrier the Fermi level less its valence edge. The spacing is between the two facing planes of atoms. The work of separation parts the two without letting either relax.", "free_sheet": {"structure": "matlockite type", "lattice_A": [3.898, 3.898], "ionisation_energy_eV": 7.879, "electron_affinity_eV": 4.886}, "values": {"electron_barrier_eV": -0.833, "hole_barrier_eV": 3.827, "work_function_of_slab_underside_eV": 2.807, "vacuum_level_change_on_adding_sheet_eV": 1.302, "rigid_work_of_separation_J_per_m2": 0.556, "spacing_between_outer_planes_A": 3.067}, "cells": [{"contact_thickness": "5 planes", "contact_strains": [-0.0273, -0.0273], "area_A2": 75.99, "weight": 0.5, "values": {"electron_barrier_eV": -0.836, "hole_barrier_eV": 3.829, "work_function_of_slab_underside_eV": 2.786, "vacuum_level_change_on_adding_sheet_eV": 1.322, "rigid_work_of_separation_J_per_m2": 0.571, "spacing_between_outer_planes_A": 3.055}, "largest_force_eV_per_A": 0.021, "structure_from_learned_potential": {"cell_A": [[3.898, 7.797, 0.0], [-7.797, 3.898, 0.0], [0.0, 0.0, 31.539]], "symbols": ["Bi", "Br", "Bi", "O", "O", "Br", "Bi", "Br", "Bi", "O", "O", "Br", "Bi", "Br", "Bi", "O", "O", "Br", "Bi", "Br", "Bi", "O", "O", "Br", "Bi", "Br", "Bi", "O", "O", "Br", "Ti", "Ti", "Ti", "Ti", "Ti", "Ti", "Ti", "Ti", "Ti", "N", "N", "N", "N", "N", "N", "N", "N", "N", "Ti", "Ti", "Ti", "Ti", "Ti", "Ti", "Ti", "Ti", "Ti", "N", "N", "N", "N", "N", "N", "N", "N", "N", "Ti", "Ti", "Ti", "Ti", "Ti", "Ti", "Ti", "Ti", "Ti", "N", "N", "N", "N", "N", "N", "N", "N", "N", "Ti", "Ti", "Ti", "Ti", "Ti", "Ti", "Ti", "Ti", "Ti", "N", "N", "N", "N", "N", "N", "N", "N", "N", "Ti", "Ti", "Ti", "Ti", "Ti", "Ti", "Ti", "Ti", "Ti", "N", "N", "N", "N", "N", "N", "N", "N", "N"], "positions_A": [[-4.241, 10.777, 22.942], [-2.288, 12.728, 24.536], [-2.287, 12.724, 20.456], [-4.241, 12.729, 21.667], [-2.291, 10.778, 21.666], [-4.233, 10.841, 18.717], [-4.238, 14.674, 22.942], [-2.284, 16.623, 24.537], [-2.295, 16.623, 20.454], [-4.233, 16.631, 21.664], [-2.289, 14.68, 21.672], [-4.251, 14.728, 18.756], [-0.34, 6.884, 22.942], [1.611, 8.83, 24.539], [1.613, 8.828, 20.449], [-0.341, 8.824, 21.664], [1.609, 6.883, 21.661], [-0.287, 6.833, 18.664], [-0.334, 10.779, 22.943], [1.61, 12.724, 24.537], [1.611, 12.731, 20.457], [-0.34, 12.722, 21.671], [1.608, 10.776, 21.67], [-0.421, 10.728, 18.729], [-0.341, 14.68, 22.942], [1.609, 16.623, 24.538], [1.609, 16.631, 20.456], [-0.335, 16.63, 21.673], [1.62, 14.671, 21.669], [-0.294, 14.649, 18.781], [-2.6, 7.794, 15.56], [-0.006, 6.499, 15.621], [2.599, 5.199, 15.558], [-3.9, 5.198, 15.565], [-1.294, 3.895, 15.571], [1.295, 2.596, 15.564], [-5.192, 2.603, 15.589], [-2.6, 1.298, 15.549], [0.001, -0.01, 15.591], [-5.85, 4.552, 15.752], [-3.236, 3.25, 15.703], [-0.654, 1.939, 15.709], [-3.243, 9.737, 15.723], [-0.65, 8.456, 15.722], [1.944, 7.151, 15.722], [-4.553, 7.152, 15.679], [-1.956, 5.844, 15.738], [0.654, 4.551, 15.736], [-3.249, 9.746, 13.533], [-0.65, 8.447, 13.533], [1.949, 7.147, 13.533], [-4.548, 7.147, 13.533], [-1.949, 5.848, 13.533], [0.65, 4.548, 13.533], [-5.848, 4.548, 13.533], [-3.249, 3.249, 13.533], [-0.65, 1.949, 13.533], [1.3, 2.599, 13.526], [-3.898, 5.198, 13.526], [-1.3, 3.898, 13.526], [0.0, 0.0, 13.526], [-5.198, 2.599, 13.526], [-2.599, 1.3, 13.526], [2.599, 5.198, 13.526], [-2.599, 7.797, 13.526], [0.0, 6.497, 13.526], [0.0, 0.0, 11.391], [-5.198, 2.599, 11.391], [-2.599, 1.3, 11.391], [2.599, 5.198, 11.391], [-2.599, 7.797, 11.391], [0.0, 6.497, 11.391], [1.3, 2.599, 11.391], [-3.898, 5.198, 11.391], [-1.3, 3.898, 11.391], [0.65, 4.548, 11.383], [-4.548, 7.147, 11.383], [-1.949, 5.848, 11.383], [-0.65, 1.949, 11.383], [-5.848, 4.548, 11.383], [-3.249, 3.249, 11.383], [1.949, 7.147, 11.383], [-3.249, 9.746, 11.383], [-0.65, 8.447, 11.383], [-0.65, 1.949, 9.245], [-5.848, 4.548, 9.245], [-3.249, 3.249, 9.245], [1.949, 7.147, 9.245], [-3.249, 9.746, 9.245], [-0.65, 8.447, 9.245], [0.65, 4.548, 9.245], [-4.548, 7.147, 9.245], [-1.949, 5.848, 9.245], [0.0, 6.497, 9.246], [2.599, 5.198, 9.246], [-2.599, 7.797, 9.246], [-1.3, 3.898, 9.246], [1.3, 2.599, 9.246], [-3.898, 5.198, 9.246], [-2.599, 1.3, 9.246], [0.0, 0.0, 9.246], [-5.198, 2.599, 9.246], [-1.3, 3.898, 7.219], [1.3, 2.599, 7.219], [-3.898, 5.198, 7.219], [-2.599, 1.3, 7.219], [0.0, 0.0, 7.219], [-5.198, 2.599, 7.219], [0.0, 6.497, 7.219], [2.599, 5.198, 7.219], [-2.599, 7.797, 7.219], [-0.65, 8.447, 7.0], [1.949, 7.147, 7.0], [-3.249, 9.746, 7.0], [-1.949, 5.848, 7.0], [0.65, 4.548, 7.0], [-4.548, 7.147, 7.0], [-3.249, 3.249, 7.0], [-0.65, 1.949, 7.0], [-5.848, 4.548, 7.0]]}, "structure_after_dft": {"cell_A": [[3.898, 7.797, 0.0], [-7.797, 3.898, 0.0], [0.0, 0.0, 31.539]], "symbols": ["Bi", "Br", "Bi", "O", "O", "Br", "Bi", "Br", "Bi", "O", "O", "Br", "Bi", "Br", "Bi", "O", "O", "Br", "Bi", "Br", "Bi", "O", "O", "Br", "Bi", "Br", "Bi", "O", "O", "Br", "Ti", "Ti", "Ti", "Ti", "Ti", "Ti", "Ti", "Ti", "Ti", "N", "N", "N", "N", "N", "N", "N", "N", "N", "Ti", "Ti", "Ti", "Ti", "Ti", "Ti", "Ti", "Ti", "Ti", "N", "N", "N", "N", "N", "N", "N", "N", "N", "Ti", "Ti", "Ti", "Ti", "Ti", "Ti", "Ti", "Ti", "Ti", "N", "N", "N", "N", "N", "N", "N", "N", "N", "Ti", "Ti", "Ti", "Ti", "Ti", "Ti", "Ti", "Ti", "Ti", "N", "N", "N", "N", "N", "N", "N", "N", "N", "Ti", "Ti", "Ti", "Ti", "Ti", "Ti", "Ti", "Ti", "Ti", "N", "N", "N", "N", "N", "N", "N", "N", "N"], "positions_A": [[-4.241, 10.777, 22.863], [-2.29, 12.732, 24.432], [-2.287, 12.724, 20.379], [-4.243, 12.734, 21.596], [-2.296, 10.78, 21.595], [-4.228, 10.855, 18.691], [-4.238, 14.675, 22.863], [-2.285, 16.625, 24.435], [-2.297, 16.622, 20.38], [-4.234, 16.631, 21.592], [-2.291, 14.682, 21.602], [-4.253, 14.728, 18.725], [-0.341, 6.884, 22.862], [1.608, 8.832, 24.437], [1.615, 8.829, 20.378], [-0.344, 8.823, 21.591], [1.611, 6.884, 21.589], [-0.291, 6.833, 18.654], [-0.337, 10.779, 22.863], [1.607, 12.726, 24.433], [1.609, 12.732, 20.382], [-0.344, 12.72, 21.601], [1.602, 10.778, 21.598], [-0.429, 10.738, 18.7], [-0.342, 14.679, 22.861], [1.606, 16.623, 24.435], [1.607, 16.632, 20.382], [-0.336, 16.632, 21.6], [1.62, 14.67, 21.597], [-0.305, 14.649, 18.769], [-2.601, 7.795, 15.575], [-0.007, 6.502, 15.625], [2.599, 5.2, 15.574], [-3.9, 5.202, 15.581], [-1.29, 3.895, 15.591], [1.295, 2.598, 15.58], [-5.188, 2.606, 15.606], [-2.599, 1.299, 15.568], [0.0, -0.012, 15.608], [-5.847, 4.553, 15.754], [-3.236, 3.251, 15.698], [-0.653, 1.94, 15.701], [-3.245, 9.736, 15.72], [-0.65, 8.454, 15.716], [1.945, 7.148, 15.715], [-4.553, 7.152, 15.678], [-1.956, 5.846, 15.738], [0.655, 4.548, 15.735], [-3.249, 9.746, 13.552], [-0.65, 8.447, 13.552], [1.949, 7.147, 13.552], [-4.548, 7.147, 13.552], [-1.949, 5.848, 13.552], [0.65, 4.548, 13.552], [-5.848, 4.548, 13.552], [-3.249, 3.249, 13.552], [-0.65, 1.949, 13.552], [1.3, 2.599, 13.545], [-3.898, 5.198, 13.545], [-1.3, 3.898, 13.545], [0.0, 0.0, 13.545], [-5.198, 2.599, 13.545], [-2.599, 1.3, 13.545], [2.599, 5.198, 13.545], [-2.599, 7.797, 13.545], [0.0, 6.497, 13.545], [0.0, 0.0, 11.408], [-5.198, 2.599, 11.408], [-2.599, 1.3, 11.408], [2.599, 5.198, 11.408], [-2.599, 7.797, 11.408], [0.0, 6.497, 11.408], [1.3, 2.599, 11.408], [-3.898, 5.198, 11.408], [-1.3, 3.898, 11.408], [0.65, 4.548, 11.415], [-4.548, 7.147, 11.415], [-1.949, 5.848, 11.415], [-0.65, 1.949, 11.415], [-5.848, 4.548, 11.415], [-3.249, 3.249, 11.415], [1.949, 7.147, 11.415], [-3.249, 9.746, 11.415], [-0.65, 8.447, 11.415], [-0.65, 1.949, 9.282], [-5.848, 4.548, 9.282], [-3.249, 3.249, 9.282], [1.949, 7.147, 9.282], [-3.249, 9.746, 9.282], [-0.65, 8.447, 9.282], [0.65, 4.548, 9.282], [-4.548, 7.147, 9.282], [-1.949, 5.848, 9.282], [0.0, 6.497, 9.286], [2.599, 5.198, 9.286], [-2.599, 7.797, 9.286], [-1.3, 3.898, 9.286], [1.3, 2.599, 9.286], [-3.898, 5.198, 9.286], [-2.599, 1.3, 9.286], [0.0, 0.0, 9.286], [-5.198, 2.599, 9.286], [-1.3, 3.898, 7.262], [1.3, 2.599, 7.262], [-3.898, 5.198, 7.262], [-2.599, 1.3, 7.262], [0.0, 0.0, 7.262], [-5.198, 2.599, 7.262], [0.0, 6.497, 7.262], [2.599, 5.198, 7.262], [-2.599, 7.797, 7.262], [-0.65, 8.447, 7.068], [1.949, 7.147, 7.068], [-3.249, 9.746, 7.068], [-1.949, 5.848, 7.068], [0.65, 4.548, 7.068], [-4.548, 7.147, 7.068], [-3.249, 3.249, 7.068], [-0.65, 1.949, 7.068], [-5.848, 4.548, 7.068]]}}, {"contact_thickness": "6 planes", "contact_strains": [-0.0273, -0.0273], "area_A2": 75.99, "weight": 0.5, "values": {"electron_barrier_eV": -0.83, "hole_barrier_eV": 3.824, "work_function_of_slab_underside_eV": 2.828, "vacuum_level_change_on_adding_sheet_eV": 1.283, "rigid_work_of_separation_J_per_m2": 0.542, "spacing_between_outer_planes_A": 3.079}, "largest_force_eV_per_A": 0.009, "structure_from_learned_potential": {"cell_A": [[3.898, 7.797, 0.0], [-7.797, 3.898, 0.0], [0.0, 0.0, 33.696]], "symbols": ["Bi", "Br", "Bi", "O", "O", "Br", "Bi", "Br", "Bi", "O", "O", "Br", "Bi", "Br", "Bi", "O", "O", "Br", "Bi", "Br", "Bi", "O", "O", "Br", "Bi", "Br", "Bi", "O", "O", "Br", "Ti", "Ti", "Ti", "Ti", "Ti", "Ti", "Ti", "Ti", "Ti", "N", "N", "N", "N", "N", "N", "N", "N", "N", "Ti", "Ti", "Ti", "Ti", "Ti", "Ti", "Ti", "Ti", "Ti", "N", "N", "N", "N", "N", "N", "N", "N", "N", "Ti", "Ti", "Ti", "Ti", "Ti", "Ti", "Ti", "Ti", "Ti", "N", "N", "N", "N", "N", "N", "N", "N", "N", "Ti", "Ti", "Ti", "Ti", "Ti", "Ti", "Ti", "Ti", "Ti", "N", "N", "N", "N", "N", "N", "N", "N", "N", "Ti", "Ti", "Ti", "Ti", "Ti", "Ti", "Ti", "Ti", "Ti", "N", "N", "N", "N", "N", "N", "N", "N", "N", "Ti", "Ti", "Ti", "Ti", "Ti", "Ti", "Ti", "Ti", "Ti", "N", "N", "N", "N", "N", "N", "N", "N", "N"], "positions_A": [[-4.241, 10.777, 25.1], [-2.288, 12.729, 26.693], [-2.287, 12.724, 22.614], [-4.241, 12.729, 23.825], [-2.291, 10.778, 23.824], [-4.233, 10.841, 20.875], [-4.238, 14.675, 25.1], [-2.284, 16.624, 26.694], [-2.295, 16.623, 22.611], [-4.233, 16.631, 23.822], [-2.289, 14.68, 23.83], [-4.251, 14.727, 20.913], [-0.34, 6.884, 25.1], [1.611, 8.83, 26.696], [1.613, 8.828, 22.607], [-0.341, 8.825, 23.821], [1.609, 6.883, 23.818], [-0.288, 6.833, 20.82], [-0.335, 10.779, 25.1], [1.609, 12.724, 26.694], [1.61, 12.731, 22.614], [-0.34, 12.722, 23.829], [1.608, 10.777, 23.827], [-0.42, 10.73, 20.886], [-0.341, 14.68, 25.099], [1.609, 16.623, 26.695], [1.608, 16.631, 22.613], [-0.335, 16.631, 23.83], [1.62, 14.671, 23.826], [-0.295, 14.649, 20.94], [-2.601, 7.794, 17.715], [-0.006, 6.499, 17.775], [2.599, 5.199, 17.713], [-3.9, 5.198, 17.72], [-1.294, 3.895, 17.726], [1.296, 2.597, 17.72], [-5.192, 2.603, 17.744], [-2.6, 1.299, 17.705], [0.001, -0.01, 17.746], [-5.85, 4.552, 17.907], [-3.236, 3.25, 17.859], [-0.654, 1.939, 17.864], [-3.243, 9.737, 17.878], [-0.65, 8.456, 17.878], [1.945, 7.151, 17.878], [-4.553, 7.152, 17.835], [-1.956, 5.844, 17.894], [0.654, 4.552, 17.892], [-3.249, 9.746, 15.672], [-0.65, 8.447, 15.672], [1.949, 7.147, 15.672], [-4.548, 7.147, 15.672], [-1.949, 5.848, 15.672], [0.65, 4.548, 15.672], [-5.848, 4.548, 15.672], [-3.249, 3.249, 15.672], [-0.65, 1.949, 15.672], [1.3, 2.599, 15.696], [-3.898, 5.198, 15.696], [-1.3, 3.898, 15.696], [0.0, 0.0, 15.696], [-5.198, 2.599, 15.696], [-2.599, 1.3, 15.696], [2.599, 5.198, 15.696], [-2.599, 7.797, 15.696], [0.0, 6.497, 15.696], [0.0, 0.0, 13.589], [-5.198, 2.599, 13.589], [-2.599, 1.3, 13.589], [2.599, 5.198, 13.589], [-2.599, 7.797, 13.589], [0.0, 6.497, 13.589], [1.3, 2.599, 13.589], [-3.898, 5.198, 13.589], [-1.3, 3.898, 13.589], [0.65, 4.548, 13.505], [-4.548, 7.147, 13.505], [-1.949, 5.848, 13.505], [-0.65, 1.949, 13.505], [-5.848, 4.548, 13.505], [-3.249, 3.249, 13.505], [1.949, 7.147, 13.505], [-3.249, 9.746, 13.505], [-0.65, 8.447, 13.505], [-0.65, 1.949, 11.344], [-5.848, 4.548, 11.344], [-3.249, 3.249, 11.344], [1.949, 7.147, 11.344], [-3.249, 9.746, 11.344], [-0.65, 8.447, 11.344], [0.65, 4.548, 11.344], [-4.548, 7.147, 11.344], [-1.949, 5.848, 11.344], [0.0, 6.497, 11.416], [2.599, 5.198, 11.416], [-2.599, 7.797, 11.416], [-1.3, 3.898, 11.416], [1.3, 2.599, 11.416], [-3.898, 5.198, 11.416], [-2.599, 1.3, 11.416], [0.0, 0.0, 11.416], [-5.198, 2.599, 11.416], [-1.3, 3.898, 9.26], [1.3, 2.599, 9.26], [-3.898, 5.198, 9.26], [-2.599, 1.3, 9.26], [0.0, 0.0, 9.26], [-5.198, 2.599, 9.26], [0.0, 6.497, 9.26], [2.599, 5.198, 9.26], [-2.599, 7.797, 9.26], [-0.65, 8.447, 9.23], [1.949, 7.147, 9.23], [-3.249, 9.746, 9.23], [-1.949, 5.848, 9.23], [0.65, 4.548, 9.23], [-4.548, 7.147, 9.23], [-3.249, 3.249, 9.23], [-0.65, 1.949, 9.23], [-5.848, 4.548, 9.23], [-1.949, 5.848, 7.218], [0.65, 4.548, 7.218], [-4.548, 7.147, 7.218], [-3.249, 3.249, 7.218], [-0.65, 1.949, 7.218], [-5.848, 4.548, 7.218], [-0.65, 8.447, 7.218], [1.949, 7.147, 7.218], [-3.249, 9.746, 7.218], [-5.198, 2.599, 7.0], [-2.599, 1.3, 7.0], [0.0, 0.0, 7.0], [-2.599, 7.797, 7.0], [0.0, 6.497, 7.0], [2.599, 5.198, 7.0], [-3.898, 5.198, 7.0], [-1.3, 3.898, 7.0], [1.3, 2.599, 7.0]]}, "structure_after_dft": {"cell_A": [[3.898, 7.797, 0.0], [-7.797, 3.898, 0.0], [0.0, 0.0, 33.696]], "symbols": ["Bi", "Br", "Bi", "O", "O", "Br", "Bi", "Br", "Bi", "O", "O", "Br", "Bi", "Br", "Bi", "O", "O", "Br", "Bi", "Br", "Bi", "O", "O", "Br", "Bi", "Br", "Bi", "O", "O", "Br", "Ti", "Ti", "Ti", "Ti", "Ti", "Ti", "Ti", "Ti", "Ti", "N", "N", "N", "N", "N", "N", "N", "N", "N", "Ti", "Ti", "Ti", "Ti", "Ti", "Ti", "Ti", "Ti", "Ti", "N", "N", "N", "N", "N", "N", "N", "N", "N", "Ti", "Ti", "Ti", "Ti", "Ti", "Ti", "Ti", "Ti", "Ti", "N", "N", "N", "N", "N", "N", "N", "N", "N", "Ti", "Ti", "Ti", "Ti", "Ti", "Ti", "Ti", "Ti", "Ti", "N", "N", "N", "N", "N", "N", "N", "N", "N", "Ti", "Ti", "Ti", "Ti", "Ti", "Ti", "Ti", "Ti", "Ti", "N", "N", "N", "N", "N", "N", "N", "N", "N", "Ti", "Ti", "Ti", "Ti", "Ti", "Ti", "Ti", "Ti", "Ti", "N", "N", "N", "N", "N", "N", "N", "N", "N"], "positions_A": [[-4.274, 10.806, 25.095], [-2.323, 12.761, 26.665], [-2.32, 12.753, 22.612], [-4.275, 12.763, 23.829], [-2.328, 10.809, 23.827], [-4.257, 10.877, 20.927], [-4.271, 14.704, 25.095], [-2.318, 16.654, 26.667], [-2.33, 16.652, 22.612], [-4.267, 16.659, 23.826], [-2.324, 14.711, 23.835], [-4.29, 14.755, 20.956], [-0.374, 6.913, 25.095], [1.575, 8.861, 26.67], [1.581, 8.858, 22.61], [-0.376, 8.852, 23.825], [1.578, 6.913, 23.823], [-0.324, 6.862, 20.895], [-0.37, 10.808, 25.096], [1.574, 12.756, 26.666], [1.577, 12.761, 22.614], [-0.377, 12.749, 23.834], [1.57, 10.807, 23.831], [-0.456, 10.768, 20.934], [-0.375, 14.708, 25.094], [1.574, 16.652, 26.667], [1.574, 16.661, 22.614], [-0.369, 16.661, 23.833], [1.586, 14.7, 23.831], [-0.342, 14.682, 21.004], [-2.601, 7.796, 17.781], [-0.006, 6.502, 17.824], [2.598, 5.2, 17.78], [-3.899, 5.201, 17.786], [-1.292, 3.895, 17.797], [1.296, 2.598, 17.786], [-5.19, 2.605, 17.809], [-2.599, 1.299, 17.774], [-0.001, -0.01, 17.81], [-5.848, 4.553, 17.969], [-3.237, 3.251, 17.916], [-0.653, 1.94, 17.918], [-3.244, 9.737, 17.939], [-0.651, 8.454, 17.932], [1.944, 7.148, 17.931], [-4.552, 7.151, 17.893], [-1.956, 5.845, 17.955], [0.656, 4.549, 17.953], [-3.249, 9.746, 15.746], [-0.65, 8.447, 15.746], [1.949, 7.147, 15.746], [-4.548, 7.147, 15.746], [-1.949, 5.848, 15.746], [0.65, 4.548, 15.746], [-5.848, 4.548, 15.746], [-3.249, 3.249, 15.746], [-0.65, 1.949, 15.746], [1.3, 2.599, 15.786], [-3.898, 5.198, 15.786], [-1.3, 3.898, 15.786], [0.0, 0.0, 15.786], [-5.198, 2.599, 15.786], [-2.599, 1.3, 15.786], [2.599, 5.198, 15.786], [-2.599, 7.797, 15.786], [0.0, 6.497, 15.786], [0.0, 0.0, 13.675], [-5.198, 2.599, 13.675], [-2.599, 1.3, 13.675], [2.599, 5.198, 13.675], [-2.599, 7.797, 13.675], [0.0, 6.497, 13.675], [1.3, 2.599, 13.675], [-3.898, 5.198, 13.675], [-1.3, 3.898, 13.675], [0.65, 4.548, 13.611], [-4.548, 7.147, 13.611], [-1.949, 5.848, 13.611], [-0.65, 1.949, 13.611], [-5.848, 4.548, 13.611], [-3.249, 3.249, 13.611], [1.949, 7.147, 13.611], [-3.249, 9.746, 13.611], [-0.65, 8.447, 13.611], [-0.65, 1.949, 11.468], [-5.848, 4.548, 11.468], [-3.249, 3.249, 11.468], [1.949, 7.147, 11.468], [-3.249, 9.746, 11.468], [-0.65, 8.447, 11.468], [0.65, 4.548, 11.468], [-4.548, 7.147, 11.468], [-1.949, 5.848, 11.468], [0.0, 6.497, 11.536], [2.599, 5.198, 11.536], [-2.599, 7.797, 11.536], [-1.3, 3.898, 11.536], [1.3, 2.599, 11.536], [-3.898, 5.198, 11.536], [-2.599, 1.3, 11.536], [0.0, 0.0, 11.536], [-5.198, 2.599, 11.536], [-1.3, 3.898, 9.41], [1.3, 2.599, 9.41], [-3.898, 5.198, 9.41], [-2.599, 1.3, 9.41], [0.0, 0.0, 9.41], [-5.198, 2.599, 9.41], [0.0, 6.497, 9.41], [2.599, 5.198, 9.41], [-2.599, 7.797, 9.41], [-0.65, 8.447, 9.359], [1.949, 7.147, 9.359], [-3.249, 9.746, 9.359], [-1.949, 5.848, 9.359], [0.65, 4.548, 9.359], [-4.548, 7.147, 9.359], [-3.249, 3.249, 9.359], [-0.65, 1.949, 9.359], [-5.848, 4.548, 9.359], [-1.949, 5.848, 7.368], [0.65, 4.548, 7.368], [-4.548, 7.147, 7.368], [-3.249, 3.249, 7.368], [-0.65, 1.949, 7.368], [-5.848, 4.548, 7.368], [-0.65, 8.447, 7.368], [1.949, 7.147, 7.368], [-3.249, 9.746, 7.368], [-5.198, 2.599, 7.167], [-2.599, 1.3, 7.167], [0.0, 0.0, 7.167], [-2.599, 7.797, 7.167], [0.0, 6.497, 7.167], [2.599, 5.198, 7.167], [-3.898, 5.198, 7.167], [-1.3, 3.898, 7.167], [1.3, 2.599, 7.167]]}}], "notes_on_the_results": {"notes": ["in the slab's own method the sheet's conduction edge lies at −0.65 eV from the Fermi level, so with 0.1 eV of smearing electrons enter that band and hold the Fermi level there; the electron barrier uses HSE06's edge with its spin–orbit shift, which lies at −0.18 eV from that one", "a negative electron barrier means that there is none, and its size is overstated, by up to 0.18 eV, since in the slab's own method, which has no spin–orbit coupling, that band begins to fill so much later"]}, "run_times": ["starting structure from the learned potential PET-MAD, 2 runs (120 to 138 atoms): 35 to 46 s each on 16 vCPUs (AMD EPYC, Intel Xeon).", "r²SCAN+rVV10 relaxation in our DFT code, 3 runs (120 to 138 atoms): 238 to 1,668 s each on 60 vCPUs (AMD EPYC, Intel Xeon).", "r²SCAN+rVV10 single point in our DFT code, 2 runs (120 to 138 atoms): 246 to 364 s each on 60 vCPUs (AMD EPYC).", "r²SCAN+rVV10 single points on the whole and its two parts in our DFT code, 2 runs (120 to 138 atoms): 147 to 200 s each on 60 vCPUs (AMD EPYC, Intel Xeon).", "HSE06 run on the free sheet of BiOBr for its spin–orbit shifts, without the coupling, started from r²SCAN, in our DFT code (6 atoms): 557 s on 16 vCPUs (Intel Xeon).", "HSE06 run on the free sheet of BiOBr for its spin–orbit shifts, with the coupling, started from r²SCAN, in our DFT code (6 atoms): 3,389 s on 16 vCPUs (Intel Xeon)."]}